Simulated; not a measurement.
{"material": "amorphous SiO₂/largely crystalline HfO₂ with an oxide layer of 75% Ti and 25% C", "family": "dipole layers between amorphous silica and largely crystalline hafnia", "design": {"dopant": "Ti", "codopant": "C", "share": 25}, "added_cations_1e14_per_cm2": {"C": 1.81, "Ti": 5.44}, "method": "Learned potentials made this structure. NEP89 quenched the two films, and PET-MAD relaxed them, and then, with every mass set to 25 u, melted the middle of the stack at 5000 K, held it at 3200 K for 4.5 ps, cooled it to 1400 K in 9 ps and then to 100 K, and relaxed it. r²SCAN at 500 eV (PAW, Γ point, dipole correction) then relaxed it for up to 12 steps, towards 0.12 eV/Å. Atoms tagged 0 stayed where the potentials put them, and those tagged 2 moved as one body. The undoped stacks' and crystalline oxides' values were calculated beforehand in the DFT code, with the same PAW files. A threshold shift is the vacuum step of a blank, which is the same stack with a layer of HfO₂, less this stack's. In trials with C alone, no chain of bonds joined the silica to the hafnia in 12 of 16 cells. The shift of such a cell is that of two separate faces with the oxide between them, and not of a bonded gate stack. About half of the carbon was free CO₂.", "check_against_measurements": "This method missed its check: for six elements, differences between mean shifts were 0.32 V off, where 0.25 was allowed and predicting no change gives 0.44. That supports a large change's direction, and not its size. The other quantities are unchecked. No measured shift was compared for C. Measured with Ti alone, in other stacks: about +0.25 V for 1 nm of its oxide (Maeng et al., Applied Physics Letters 96, 082905, 2010).", "limits": "There is no silicon channel, gate metal or fixed charge, and the layer was put at the interface by hand. The potentials have no explicit long-range electrostatics. PET-MAD's energies favour large dipoles more than r²SCAN's do, so it probably exaggerates differences between layers. The slab's free faces can set its gap. The melt's height is fixed by an assumed volume for each oxide, which the added thickness mostly repeats.", "note": "This is one small glass. Its step scatters from glass to glass by 0.6 to 1.2 V, depending on the layer, so only the mean of many is a prediction. A state's shares are as the DFT code divides it among the atoms, and another division would give other shares.", "zero_of_the_shifts": "The blank only adds HfO₂ to HfO₂, which should shift nothing, yet its vacuum step lies 0.26 ± 0.05 V from that of the stack with no layer, for an unknown cause. So the zero of these shifts is unsure by about that much, and those from the blank were mostly more negative than the measured ones. This layer's mean shift is negative from the blank and positive from the stack with no layer, so the calculation doesn't show which way it moves a threshold.", "threshold_shift_of_all_cells_V": {"mean": -0.143, "standard_error": 0.059, "cells": 124, "mean_from_the_stack_with_no_layer": 0.131}, "r2SCAN": {"vacuum_step_hafnia_less_silica_eV": -1.366, "slab_gap_eV": 3.605, "highest_filled_state_shares": {"Si": 0.0, "O": 0.95, "Hf": 0.05, "Ti": 0.0, "C": 0.0}, "lowest_empty_state_shares": {"Si": 0.0, "O": 0.19, "Hf": 0.04, "Ti": 0.77, "C": 0.0}, "threshold_shift_V": -0.038, "largest_force_left_eV_per_angstrom": 0.793, "dopants": {"C": {"effective_coordination_number": 2.0, "oxygen_bond_angstrom": 1.164, "share_of_its_oxygens_on_Si": 0.0, "share_of_its_oxygens_on_Hf": 0.25}, "Ti": {"effective_coordination_number": 4.16, "oxygen_bond_angstrom": 1.853, "share_of_its_oxygens_on_Si": 0.11, "share_of_its_oxygens_on_Hf": 0.63}}, "Si_O_Si_bridges": 47, "oxygens_on_one_Si": 2, "O_O_bonds": 0}, "structure_from_the_learned_potentials": {"cell_angstrom": [10.5, 10.5, 29.0], "elements": "Si O Si O O Si Si O Si O O O O Si O Si O O O O Si O Si O O Si Si Si O O O O Si O O Si O O O Si O O O Si O Si O O O O O O O Si Si O O O O O O O Si Si Si O Si O O Si O O O Hf O O O Hf Hf O Hf O O O O O O O O O O Hf O O O Hf O O O Hf O O O O O Hf O O O Hf O Hf O Hf Hf O Hf O O O O O Hf Hf O Hf Hf O O O Hf O Hf Hf O O Hf O O O Hf O Hf Hf O O O O O O O O O Ti C O O Ti O O O O Ti Ti O Ti C Ti", "tags": "000011000110111111111010000111101010110101001101010011001110000000001100122111212212122122211111112122112221221221221211122211112212211221222111111111111111111111111111", "positions_angstrom": [[4.75, 7.036, 8.512], [2.42, 5.132, 5.766], [0.911, 1.338, 6.031], [9.968, 1.146, 5.262], [10.114, 2.356, 12.013], [7.322, 5.65, 9.197], [4.015, 5.354, 6.143], [6.361, 6.863, 8.722], [9.177, 10.267, 5.695], [0.07, 8.628, 9.796], [5.632, 0.594, 12.38], [8.077, 5.046, 7.864], [1.774, 3.823, 12.275], [3.398, 0.695, 10.188], [6.318, 4.574, 9.923], [0.992, 9.494, 10.85], [2.874, 4.559, 10.088], [1.867, 8.237, 16.37], [4.272, 1.015, 8.877], [2.445, 8.4, 9.015], [1.512, 4.687, 9.233], [4.184, 5.686, 7.752], [3.3, 8.429, 10.412], [8.884, 2.545, 7.976], [4.571, 6.675, 5.355], [6.017, 2.934, 6.118], [1.333, 4.062, 6.359], [6.778, 1.221, 11.447], [2.082, 8.442, 11.512], [7.026, 5.216, 12.377], [4.112, 9.798, 10.698], [9.097, 10.41, 7.335], [0.228, 3.816, 11.692], [2.568, 8.235, 5.374], [3.377, 2.047, 11.099], [8.727, 3.839, 7.003], [0.08, 10.219, 11.953], [6.717, 0.991, 9.834], [7.56, 3.459, 5.914], [8.435, 5.943, 11.991], [10.188, 4.301, 6.366], [6.788, 2.787, 11.732], [1.618, 2.688, 5.525], [0.97, 7.788, 8.727], [0.993, 6.194, 8.952], [9.645, 0.933, 11.421], [4.386, 8.223, 7.451], [1.828, 0.229, 10.12], [6.209, 0.022, 7.37], [9.661, 0.892, 9.798], [0.701, 8.116, 7.193], [10.209, 9.089, 5.174], [0.328, 3.96, 10.075], [3.155, 3.637, 11.393], [6.171, 10.5, 5.74], [0.667, 1.459, 7.63], [8.374, 6.155, 10.35], [4.557, 4.195, 11.992], [4.301, 7.212, 10.087], [5.818, 1.536, 5.279], [7.659, 10.104, 5.165], [1.819, 3.884, 7.881], [4.148, 8.184, 5.829], [5.887, 1.155, 8.48], [1.2, 8.951, 5.888], [4.926, 4.071, 5.726], [9.696, 1.158, 8.221], [5.078, 9.391, 5.239], [9.754, 4.972, 12.276], [6.114, 4.225, 11.505], [1.77, 10.483, 5.9], [5.759, 2.565, 7.689], [9.131, 0.401, 16.86], [4.284, 2.477, 23.411], [0.284, 9.481, 21.823], [6.66, 4.21, 20.171], [1.536, 6.145, 14.331], [5.44, 9.616, 19.543], [6.95, 7.727, 22.308], [1.828, 9.436, 18.604], [4.287, 5.976, 23.41], [3.141, 0.728, 23.833], [9.433, 0.501, 19.59], [5.583, 7.726, 23.781], [1.459, 7.53, 20.107], [0.286, 5.979, 21.823], [5.534, 9.48, 21.824], [9.863, 8.665, 17.899], [0.331, 4.227, 23.778], [8.06, 2.477, 22.019], [8.062, 5.978, 22.018], [2.628, 4.192, 18.622], [6.637, 7.746, 20.101], [10.028, 5.587, 15.347], [3.836, 5.772, 18.171], [5.206, 6.073, 19.699], [3.924, 2.652, 17.797], [6.675, 0.878, 20.113], [8.39, 4.228, 23.831], [10.5, 5.969, 19.74], [5.532, 2.478, 21.824], [3.142, 7.728, 23.832], [9.59, 8.637, 15.003], [9.367, 7.698, 20.079], [0.281, 2.476, 21.82], [9.536, 2.476, 23.407], [3.14, 4.228, 23.835], [4.278, 10.11, 17.669], [5.582, 4.226, 23.78], [9.538, 9.476, 23.411], [1.378, 0.804, 20.173], [9.535, 5.976, 23.408], [0.334, 0.728, 23.78], [7.973, 4.284, 18.656], [1.699, 4.228, 22.307], [2.812, 9.478, 22.021], [0.158, 9.553, 16.293], [5.534, 5.977, 21.823], [6.549, 5.972, 18.195], [7.5, 7.517, 16.424], [1.392, 4.205, 20.208], [8.392, 0.729, 23.835], [4.286, 9.478, 23.409], [6.949, 0.728, 22.309], [4.192, 7.908, 19.499], [0.179, 9.302, 19.745], [2.624, 0.793, 18.396], [5.512, 4.619, 16.05], [2.809, 2.478, 22.022], [2.813, 5.976, 22.021], [5.316, 2.463, 19.739], [5.582, 0.729, 23.782], [1.699, 0.727, 22.306], [2.596, 7.446, 18.192], [4.125, 4.145, 20.006], [8.061, 9.478, 22.027], [1.701, 7.727, 22.306], [0.204, 1.032, 14.664], [8.392, 7.725, 23.834], [0.333, 7.729, 23.779], [6.948, 4.227, 22.306], [1.399, 2.514, 18.245], [8.009, 7.685, 18.436], [10.497, 2.423, 19.722], [4.107, 9.848, 14.547], [9.087, 5.894, 18.226], [9.007, 2.596, 18.276], [5.612, 1.725, 15.237], [9.39, 4.221, 20.104], [8.5, 7.237, 12.937], [7.017, 9.614, 14.409], [4.132, 0.813, 19.837], [6.543, 2.638, 17.961], [5.786, 6.587, 16.143], [0.529, 5.878, 14.832], [6.172, 6.94, 14.501], [8.171, 0.595, 11.945], [7.874, 8.009, 14.546], [7.086, 9.622, 18.312], [1.515, 2.892, 15.102], [1.348, 5.796, 18.156], [2.05, 0.262, 16.42], [5.641, 0.213, 14.154], [8.183, 0.802, 18.251], [4.355, 7.733, 16.576], [3.42, 9.39, 16.14], [0.877, 1.954, 14.898], [5.338, 2.944, 16.536]]}, "structure_after_r2SCAN": {"cell_angstrom": [10.5, 10.5, 29.0], "elements": "Si O Si O O Si Si O Si O O O O Si O Si O O O O Si O Si O O Si Si Si O O O O Si O O Si O O O Si O O O Si O Si O O O O O O O Si Si O O O O O O O Si Si Si O Si O O Si O O O Hf O O O Hf Hf O Hf O O O O O O O O O O Hf O O O Hf O O O Hf O O O O O Hf O O O Hf O Hf O Hf Hf O Hf O O O O O Hf Hf O Hf Hf O O O Hf O Hf Hf O O Hf O O O Hf O Hf Hf O O O O O O O O O Ti C O O Ti O O O O Ti Ti O Ti C Ti", "tags": "000011000110111111111010000111101010110101001101010011001110000000001100122111212212122122211111112122112221221221221211122211112212211221222111111111111111111111111111", "positions_angstrom": [[4.75, 7.036, 8.512], [2.42, 5.132, 5.766], [0.911, 1.338, 6.031], [9.968, 1.146, 5.262], [10.26, 2.29, 12.048], [7.325, 5.643, 9.19], [4.015, 5.354, 6.143], [6.361, 6.863, 8.722], [9.177, 10.267, 5.695], [0.073, 8.621, 9.795], [5.75, 0.372, 12.399], [8.077, 5.046, 7.864], [1.85, 3.847, 12.3], [3.417, 0.702, 10.212], [6.336, 4.563, 9.925], [1.004, 9.479, 10.848], [2.92, 4.529, 10.074], [2.331, 7.739, 16.387], [4.276, 1.023, 8.89], [2.436, 8.436, 9.015], [1.548, 4.679, 9.241], [4.184, 5.686, 7.752], [3.304, 8.431, 10.406], [8.884, 2.545, 7.976], [4.571, 6.675, 5.355], [6.017, 2.934, 6.118], [1.333, 4.062, 6.359], [6.78, 1.155, 11.445], [2.096, 8.432, 11.512], [7.117, 5.131, 12.359], [4.122, 9.791, 10.69], [9.097, 10.41, 7.335], [0.316, 3.772, 11.716], [2.568, 8.235, 5.374], [3.456, 2.05, 11.135], [8.727, 3.839, 7.003], [0.058, 10.165, 11.936], [6.725, 0.952, 9.829], [7.56, 3.459, 5.914], [8.512, 5.862, 11.95], [10.188, 4.301, 6.366], [6.653, 2.711, 11.738], [1.618, 2.688, 5.525], [0.97, 7.788, 8.727], [1.038, 6.194, 8.971], [9.69, 0.923, 11.415], [4.386, 8.223, 7.451], [1.84, 0.251, 10.176], [6.209, 0.022, 7.37], [9.678, 0.904, 9.798], [0.701, 8.116, 7.193], [10.209, 9.089, 5.174], [0.39, 3.933, 10.1], [3.212, 3.648, 11.403], [6.171, 10.5, 5.74], [0.667, 1.459, 7.63], [8.411, 6.11, 10.325], [4.583, 4.262, 12.006], [4.28, 7.2, 10.076], [5.818, 1.536, 5.279], [7.659, 10.104, 5.165], [1.819, 3.884, 7.881], [4.148, 8.184, 5.829], [5.887, 1.155, 8.48], [1.2, 8.951, 5.888], [4.926, 4.071, 5.726], [9.696, 1.158, 8.221], [5.078, 9.391, 5.239], [9.798, 4.883, 12.287], [6.132, 4.203, 11.502], [1.77, 10.483, 5.9], [5.759, 2.565, 7.689], [9.68, -0.078, 16.85], [4.648, 2.022, 23.435], [0.648, 9.026, 21.847], [7.05, 3.771, 20.184], [0.347, 4.859, 15.567], [5.837, 9.179, 19.561], [7.314, 7.272, 22.332], [2.233, 8.976, 18.614], [4.651, 5.52, 23.434], [3.505, 0.272, 23.857], [9.842, 0.022, 19.606], [5.947, 7.27, 23.804], [1.841, 7.088, 20.145], [0.65, 5.524, 21.846], [5.898, 9.024, 21.848], [10.288, 8.172, 17.933], [0.695, 3.772, 23.801], [8.424, 2.022, 22.043], [8.426, 5.522, 22.041], [3.019, 3.743, 18.666], [7.025, 7.295, 20.127], [8.716, 3.949, 15.861], [4.235, 5.319, 18.249], [5.614, 5.621, 19.726], [4.295, 2.21, 17.791], [7.052, 0.435, 20.14], [8.754, 3.772, 23.854], [10.882, 5.515, 19.764], [5.896, 2.023, 21.848], [3.506, 7.273, 23.856], [9.967, 8.037, 15.079], [9.745, 7.243, 20.111], [0.645, 2.021, 21.844], [9.9, 2.021, 23.431], [3.504, 3.773, 23.859], [4.715, 9.663, 17.701], [5.946, 3.771, 23.804], [9.902, 9.021, 23.435], [1.761, 0.348, 20.186], [9.899, 5.521, 23.432], [0.698, 0.273, 23.804], [8.352, 3.838, 18.645], [2.063, 3.772, 22.331], [3.176, 9.023, 22.044], [0.608, 8.958, 16.295], [5.898, 5.522, 21.847], [6.956, 5.538, 18.221], [7.868, 7.126, 16.456], [1.761, 3.74, 20.233], [8.756, 0.274, 23.859], [4.65, 9.022, 23.433], [7.313, 0.272, 22.333], [4.595, 7.474, 19.534], [0.587, 8.833, 19.769], [3.009, 0.347, 18.411], [5.797, 4.251, 16.056], [3.173, 2.023, 22.046], [3.177, 5.521, 22.044], [5.717, 2.015, 19.762], [5.946, 0.274, 23.806], [2.063, 0.271, 22.329], [3.016, 6.994, 18.222], [4.497, 3.66, 20.046], [8.425, 9.022, 22.051], [2.065, 7.272, 22.33], [0.691, 0.124, 14.532], [8.756, 7.269, 23.858], [0.697, 7.273, 23.803], [7.312, 3.772, 22.33], [1.777, 2.063, 18.272], [8.402, 7.224, 18.472], [10.878, 1.971, 19.745], [4.557, 9.399, 14.576], [9.494, 5.447, 18.227], [9.375, 2.105, 18.3], [5.948, 1.359, 15.247], [9.765, 3.766, 20.093], [8.647, 7.157, 12.876], [7.449, 9.411, 14.462], [4.513, 0.37, 19.845], [6.889, 2.298, 17.961], [6.194, 6.185, 16.16], [-0.714, 4.422, 15.722], [6.53, 6.668, 14.529], [8.218, 0.663, 11.962], [8.179, 7.748, 14.586], [7.518, 9.179, 18.34], [1.635, 2.216, 14.885], [1.755, 5.355, 18.214], [2.488, -0.214, 16.448], [5.986, -0.103, 14.141], [8.675, 0.29, 18.212], [4.782, 7.287, 16.665], [3.874, 8.954, 16.18], [1.188, 1.164, 14.735], [5.692, 2.576, 16.56]]}, "run_times": ["melt and quench of 2 cells with the learned potential PET-MAD, 64 runs (168 atoms): 2,254 to 6,858 s each on 4 vCPUs (AMD EPYC, Intel Xeon).", "r²SCAN relaxation, 124 runs (168 atoms): 97 to 1,110 s each on 16 vCPUs (AMD EPYC, Intel Xeon).", "HSE06 single point, 4 runs (168 atoms): 434 to 783 s each on 16 vCPUs (AMD EPYC, Intel Xeon)."]}